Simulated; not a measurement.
{"formula": "Rb2K3S3", "space_group": "I4/m", "property": "refractive index and optical absorption", "method": {"name": "r²SCAN+rVV10 by independent particles, moved to HSE06's gap, without excitons, local fields, phonons or spin–orbit coupling", "program": "dft", "known_error": "In our tests on 54 crystals with direct gaps over 1.2 eV, it missed the refractive index measured below the gap by 3% on average, while Abbe numbers were about a quarter too high, and absorption near the edge was often only half the measured."}, "notes": ["The onsets share the error of HSE06's gap. In our tests on 150 semiconductors to which it gave 1 to 4 eV, HSE06 missed the measured gap by 0.3 eV on average, and was up to about 1 eV too narrow in ionic ones.", "Coordinates of k are in the reciprocal axes of the conventional cell.", "The remaining notes are on the crystal's structure and ground state.", "The gap in r²SCAN+rVV10 is typically 20 to 30% too narrow, by our tests."], "structure": {"cell": {"a": 12.515, "c": 5.951}, "sites": [["Rb", "8h", 0.086, 0.2152, 0], ["K", "4d", 0, 0.5, 0.25], ["K", "8h", 0.2765, 0.406, 0], ["S", "4e", 0, 0, 0.3208], ["S", "8h", 0.1558, 0.6507, 0]], "relaxed_in": "r²SCAN+rVV10", "starting_structure": "a calculated one, made by putting other elements into a structure from the Materials Project or the Crystallography Open Database and relaxing it with the learned potential PET-OMat"}, "values": {"refractive_index_at_long_wavelengths": 1.85, "electronic_permittivity": 3.41, "refractive_index_at_589_nm": 1.9, "refractive_index_at_589_nm_by_polarisation": {"across c": 1.87, "along c": 1.96}, "birefringence_at_long_wavelengths": 0.074, "birefringence_at_589_nm": 0.083, "abbe_number": 20, "onset_of_direct_absorption_at_1_per_μm_eV": 4.12, "onset_above_band_gap_eV": 1.43, "onset_of_direct_absorption_at_10_per_μm_eV": 4.92, "direct_absorption_at_589_nm_per_μm": 0, "efficiency_of_an_ideal_solar_cell_0.5_μm_thick_by_direct_absorption_percent": 2.4}, "ground_state": {"method": "r²SCAN+rVV10", "program": "dft", "energy_above_hull_meV_per_atom": 1, "magnetic_order": "none"}, "notes_on_the_results": {"notes": ["Every transition is moved up by 0.84 eV, which makes the least direct gap 2.79 eV, as in HSE06. The band gap in HSE06 is 2.69 eV, and without phonons nothing is absorbed between the two.", "The transition across r²SCAN+rVV10's least direct gap, at the zone-boundary point k = (0.5, 0, 0.5), is forbidden or nearly so: its Kane energy 2|p|²/m is under 0.01 eV. The first transition at that point whose mean Kane energy is 1 eV or more lies 2.89 eV higher.", "Direct absorption that is under 1 per μm, but can still matter in a thick piece, begins at the least direct gap of 2.79 eV.", "Some polarisation reaches 1 per μm at 3.50 eV, and at 4.12 eV all of them do, a spread of 0.62 eV. By axis, it is first reached at 4.12 eV across c and 3.50 eV along c. In between, the strongest absorption falls back to 1.1 per μm, at 4.09 eV.", "Up to 10 eV, the mean ε₂, smoothed by 0.1 eV, has peaks of 5.8 at 6.5 eV and 4.3 at 7.9 eV.", "Sunlight (AM1.5G) offers 4.1 mA/cm² above the band gap of 2.69 eV, of which a film 500 nm thick on a mirror, with no reflection at its front, absorbs 1.1 by direct transitions. With only the radiative loss of a perfect absorber with that gap, a film's efficiency would be 2.4%."]}, "run_times": {"this_property": ["HSE06 single point with band energies (16 atoms, 24 k-points, bands at 1 k-point): 10 s on 16 vCPUs (AMD EPYC).", "r²SCAN+rVV10 single point with independent-particle optics (16 atoms, 45 k-points, 146 bands, k·p interpolation between the k-points): 76 s on 4 vCPUs (Intel Xeon).", "r²SCAN+rVV10 single point with independent-particle optics (16 atoms, 45 k-points, 1 k-point for the optics, 30 empty bands): 65 s on 4 vCPUs (Intel Xeon).", "Together these used 12 vCPU-minutes."]}}